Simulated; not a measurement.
{"formula": "YBi2SbO8", "space_group": "Cmmm", "property": "plasma frequency and Fermi velocity", "method": {"name": "r²SCAN", "program": "The DFT code and BoltzTraP2 26.3.1", "known_error": "In our tests on 28 metals, its plasma frequencies missed the measured ones by 13% in the median and were mostly too high, most of all in the magnets Fe and FeSn, at 1.7 and 2.6 times the measured."}, "notes": ["BoltzTraP2 interpolated the bands from 532 irreducible k-points. The sums over the Fermi surface are at 300 K, without spin–orbit coupling. The plasma frequency is Drude's, unscreened. All electrons are taken to have one mean free path λ, which isn't calculated. Correlations that make electrons heavier are left out."], "caution": "The crystal's structure or ground state is in some doubt; see the notes after the results.", "structure": {"cell": {"a": 7.032, "b": 7.067, "c": 6.885}, "sites": [["Y", "2a", 0, 0, 0], ["Bi", "4l", 0, 0.5, 0.2548], ["Sb", "2d", 0, 0, 0.5], ["O", "4i", 0, 0.3158, 0], ["O", "4j", 0, 0.2859, 0.5], ["O", "8o", 0.1836, 0, 0.2779]], "relaxed_in": "r²SCAN", "starting_structure": "a calculated one from the Alexandria database"}, "values": {"plasma_frequency_eV": 2.01, "rms_fermi_velocity_1e5_m_per_s": 3.77, "resistivity_times_mean_free_path_1e-16_ohm_m2": 47.9, "lowest_plasma_frequency_eV": 0.85, "highest_plasma_frequency_eV": 2.53, "resistivity_times_mean_free_path_along_best_axis_1e-16_ohm_m2": 30.2, "resistivity_times_mean_free_path_along_worst_axis_1e-16_ohm_m2": 201}, "ground_state": {"method": "r²SCAN", "program": "dft", "energy_above_hull_meV_per_atom": 103, "magnetic_order": "none"}, "notes_on_the_results": {"notes": ["The plasma frequency is 2.53 eV along c, 2.23 along a and 0.85 along b, with a root mean square of 2.01. On their own k-mesh, these sums have 0.15 states per eV and atom at the Fermi level.", "The resistivity times λ is 30.2 × 10⁻¹⁶ Ω m² along c, 40.7 along a and 201 along b, with a harmonic mean of 47.9.", "The remaining notes are on the crystal's structure and ground state.", "By the formula's charges, its Bi has a partly filled s shell, so in the real crystal those ions may split into two valences and open a gap. In our tests BaBiO₃, SrBiO₃ and BiO₂ were metals with one Bi site, but had gaps in lower forms with two."]}, "run_times": {"this_property": ["r²SCAN single point with band energies, 5 runs (12 atoms, 256 k-points): from 9 s (bands at 93 k-points) to 16 s (bands at 532 k-points) on 16 vCPUs (AMD EPYC), summing to 60 s.", "BoltzTraP2, band interpolation and Boltzmann transport, 3 runs (12 atoms, 2 bands): from 2 s (93 irreducible k-points) to 3 s (532 irreducible k-points) on 4 vCPUs (AMD EPYC), summing to 7 s.", "Together these used 16 vCPU-minutes."]}}